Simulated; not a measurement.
{"formula": "Y5Mg4Ru", "space_group": "P4/mmm", "property": "Bader charges", "method": {"name": "r²SCAN, with Bader's analysis of the density", "program": "our DFT code", "known_error": "In our tests on over 100 crystals, our DFT code's and VASP's mean charges of an element differed by 0.01 e in the median, and by about 0.3 e at most, in perchlorates, where our DFT code's match a calculation with all the electrons."}, "notes": ["Sites are numbered by element in the order of the structure's list, and are given only where an element's atoms differ by 0.05 e or more.", "A Bader charge is not an oxidation state: in a salt it's usually smaller, and in an alloy it also counts how the atoms share the space.", "Our own script averages the atoms' charges, and gives any maximum of the density on a bond between two like atoms of a non-metal or metalloid to those atoms.", "Electrons between the atoms, as in an electride, count as an atom's unless the density has a maximum there."], "caution": "The crystal's structure or ground state is in some doubt; see the notes after the results.", "values": {"mean_charges_e": {"Y": 1.11, "Mg": -0.78, "Ru": -2.41}, "charges_of_unlike_sites_e": {"Y1": 0.91, "Y2": 0.92, "Y3": 1.39, "Mg1": -0.9, "Mg2": -0.66}, "mean_basin_volumes_Å3": {"Y": 21.6, "Mg": 29.3, "Ru": 34.1}}, "structure": {"cell": {"a": 3.584, "c": 20.176}, "sites": [["Y", "1a", 0, 0, 0], ["Y", "2g", 0, 0, 0.2071], ["Y", "2g", 0, 0, 0.4209], ["Mg", "2h", 0.5, 0.5, 0.1035], ["Mg", "2h", 0.5, 0.5, 0.3109], ["Ru", "1d", 0.5, 0.5, 0.5]], "relaxed_in": "r²SCAN", "starting_structure": "a calculated one from the Alexandria database"}, "ground_state": {"method": "r²SCAN", "program": "our DFT code", "energy_above_hull_meV_per_atom": 22, "magnetic_order": "ferromagnetic", "kind_of_order_is_decided_in_this_method": false}, "notes_on_the_results": {"notes": ["The remaining notes are on the crystal's structure and ground state.", "The magnetic order is undecided, since the lowest states are too close to rank with confidence. DFT often gives a metal weak moments that the real one lacks, so this one's may not be real."]}, "run_times": {"this_property": ["Our DFT code, r²SCAN single point with Bader charges (10 atoms, 392 k-points, spin-polarised): 38 s on 16 vCPUs (AMD EPYC)."]}}